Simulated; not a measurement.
{"formula": "Li3SrOsN3", "space_group": "R-3", "property": "altermagnetism and spin splitting", "method": {"name": "r²SCAN", "program": "dft", "known_error": "Its classing of a given order agreed with a second analysis for all 137 antiferromagnets in our tests, so it is as sure as the calculated order and structure."}, "notes": ["These values belong to the calculated collinear order, which may well not be the real one, and another order would have others.", "The values leave out spin–orbit coupling.", "The remaining notes are on the crystal's structure and ground state.", "The magnetic orders were compared without spin–orbit coupling, which is strong on Os, and can change which is lowest.", "r²SCAN can choose the wrong magnetic order, or give one to a crystal that really has none."], "caution": "The crystal's structure or ground state is in some doubt; see the notes after the results.", "structure": {"cell": {"a": 5.874, "c": 19.557}, "sites": [["Li", "18f", 0.0246, 0.3934, 0.3686], ["Sr", "6c", 0, 0, 0.1624], ["Os", "6c", 0, 0, 0.4387], ["N", "18f", 0.0041, 0.3072, 0.5935]], "relaxed_in": "r²SCAN", "starting_structure": "a calculated one, made by putting other elements into a structure from the Materials Project or the Crystallography Open Database and relaxing it with the learned potential PET-OMat"}, "values": {"is_altermagnet": false, "largest_spin_moment_within_a_sphere_μB": 0.37}, "ground_state": {"method": "r²SCAN", "program": "dft", "energy_above_hull_meV_per_atom": 20, "magnetic_order": "antiferromagnetic"}, "notes_on_the_results": {"notes": ["In the calculated order, spins are parallel out to 2.40 Å, and opposed in 2/3 of the Os–Os pairs at 5.34 Å and in 2/3 at 5.87 Å. The real crystal's pattern can be another.", "It isn't an altermagnet, since a translation takes one spin's atoms to the other's, which makes the two spins' bands the same at every k-point. None of the orders that were searched is one.", "The remaining notes are on the crystal's structure and ground state.", "Calculated moments can open a gap as narrow as this crystal's in one that is really a metal, as r²SCAN's do in TaSe₂, though a real gap may also be wider."]}}